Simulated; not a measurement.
{"formula": "HfAgIn2", "space_group": "P4/mmm", "property": "plasma frequency and Fermi velocity", "method": {"name": "r²SCAN", "program": "The DFT code and BoltzTraP2 26.3.1", "known_error": "In our tests on 28 metals, its plasma frequencies missed the measured ones by 13% in the median and were mostly too high, most of all in the magnets Fe and FeSn, at 1.7 and 2.6 times the measured."}, "notes": ["BoltzTraP2 interpolated the bands from 1440 irreducible k-points. The sums over the Fermi surface are at 300 K, without spin–orbit coupling. The plasma frequency is Drude's, unscreened. All electrons are taken to have one mean free path λ, which isn't calculated. Correlations that make electrons heavier are left out."], "caution": "The crystal's structure or ground state is in some doubt; see the notes after the results.", "values": {"plasma_frequency_eV": 4.93, "rms_fermi_velocity_1e5_m_per_s": 6.49, "resistivity_times_mean_free_path_1e-16_ohm_m2": 14.3, "lowest_plasma_frequency_eV": 4.75, "highest_plasma_frequency_eV": 5.02, "resistivity_times_mean_free_path_along_best_axis_1e-16_ohm_m2": 14.2, "resistivity_times_mean_free_path_along_worst_axis_1e-16_ohm_m2": 14.4}, "structure": {"cell": {"a": 3.16, "c": 8.248}, "sites": [["Hf", "1a", 0, 0, 0], ["Ag", "1b", 0, 0, 0.5], ["In", "2h", 0.5, 0.5, 0.26]], "relaxed_in": "r²SCAN", "starting_structure": "a calculated one from the Alexandria database"}, "ground_state": {"method": "r²SCAN", "program": "dft", "energy_above_hull_meV_per_atom": 61, "magnetic_order": "none"}, "notes_on_the_results": {"notes": ["The plasma frequency is 5.02 eV in the ab plane and 4.75 along c, with a root mean square of 4.93. On their own k-mesh, these sums have 0.45 states per eV and atom at the Fermi level.", "The resistivity times λ is 14.2 × 10⁻¹⁶ Ω m² in the ab plane and 14.4 along c, with a harmonic mean of 14.3.", "The remaining notes are on the crystal's structure and ground state.", "Another structure of this formula, one from Alexandria in space group P4/mmm too but with its atoms arranged differently, lies 49 meV per atom below the crystal."]}, "run_times": {"this_property": ["r²SCAN single point with band energies, 6 runs (4 atoms, 588 k-points): from 18 s to 40 s (both of those: bands at 320 k-points) on 4 vCPUs (Intel Xeon), summing to 2.4 min.", "r²SCAN single point with band energies (4 atoms, 588 k-points, bands at 1,440 k-points): 12 s on 16 vCPUs (AMD EPYC).", "BoltzTraP2, band interpolation and Boltzmann transport, 4 runs (4 atoms, 4 bands): from 9 s (234 irreducible k-points) to 20 s (1,440 irreducible k-points) on 4 vCPUs (Intel Xeon), summing to 49 s.", "Together these used 16 vCPU-minutes."]}}